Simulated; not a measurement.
{"formula": "Ca3Ga2N4", "space_group": "C2/c", "property": "Bader charges", "method": {"name": "r²SCAN, with Bader's analysis of the density", "program": "our DFT code", "known_error": "In our tests on over 100 crystals, our DFT code's and VASP's mean charges of an element differed by 0.01 e in the median, and by about 0.3 e at most, in perchlorates, where our DFT code's match a calculation with all the electrons."}, "notes": ["A Bader charge is not an oxidation state: in a salt it's usually smaller, and in an alloy it also counts how the atoms share the space.", "Our own script averages the atoms' charges, and gives any maximum of the density on a bond between two like atoms of a non-metal or metalloid to those atoms.", "The remaining notes are on the crystal's structure and ground state.", "The gap in r²SCAN is typically 20 to 30% too narrow, by our tests."], "values": {"mean_charges_e": {"Ca": 1.46, "Ga": 1.44, "N": -1.82}, "mean_basin_volumes_Å3": {"Ca": 12.1, "Ga": 9.9, "N": 16.6}}, "structure": {"cell": {"a": 10.628, "b": 8.321, "c": 5.553, "beta": 91.19}, "sites": [["Ca", "4e", 0, 0.1016, 0.25], ["Ca", "8f", 0.1163, 0.3647, 0.5449], ["Ga", "8f", 0.203, 0.1192, 0.9054], ["N", "8f", 0.1178, 0.325, 0.0186], ["N", "8f", 0.158, 0.0812, 0.568]], "relaxed_in": "r²SCAN", "starting_structure": "a measured one from the Crystallography Open Database"}, "ground_state": {"method": "r²SCAN", "program": "our DFT code", "energy_above_hull_meV_per_atom": 0, "magnetic_order": "none"}, "run_times": {"this_property": ["Our DFT code, r²SCAN single point with Bader charges (18 atoms, 180 k-points): 7 s on 16 vCPUs (AMD EPYC)."]}}